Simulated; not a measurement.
{"title": "the first reaction of Cl₂ near the Si–Si back bond of (*Si)(*SiH)₂SiH, on Si(110), with one H on each top Si atom", "sort": "an etchant's first reaction at a bond", "process": "chemical etching, by neutral molecules or atoms in a vacuum, with no ions, light or solvent", "equation": "the surface + Cl₂(g) → Cl (on a further Si50) + Cl (on the site's own Si49 and its neighbour H73), with the surface's Si49–H73 parted", "notation": "A star marks an atom that is bound to the rest of the solid, a dot a dangling bond, and (g) one molecule or atom in the gas.", "surface": "Si(110), with one H on each top Si atom.", "molecules": ["Cl₂, chlorine"], "method": {"slab": "The slab was cut from the bulk crystal, with 5 atomic layers and an H-capped back. The lowest layer and its H are held. For this record DFT relaxed all but the 24 held atoms of the slab's 84 (Si₆₀H₂₄), in a periodic cell of 11.53 by 10.87 Å at 90° (1.25 nm²) that is 27.5 Å high. The cell's sides and the held atoms' places were set beforehand, with our DFT code, another plane-wave PAW code.", "dft": "Plane-wave PAW DFT in VASP 6.6.1, with a cutoff of 500 eV, a 2×2 mesh of k-points shifted from Γ by 0.5 and 0.5 of a step, Gaussian smearing of 0.01 eV and a dipole correction. Each gas is one molecule in a box, at the same cutoff. The PAW datasets are VASP's Cl_h, H_GW and Si, whose projectors are applied in real space on slabs. Structures were converged on r²SCAN+rVV10's own forces, to 0.03 eV/Å unless a doubt says otherwise, by our optimiser, in which a learned potential only chooses the next point. Each energy is then a single point from a fresh start, with its total moment held at a whole number. Where a closed shell on a slab had orbitals that polarise easily, or a narrow gap, a start with opposed moments was tried too, and a triplet if that won, if the gap was narrow or, in r²SCAN+rVV10, if one atom had filled and empty levels close together. A molecule with a small gap was tried at other total moments. Other methods began from r²SCAN+rVV10's moments, and on a slab kept an open shell's total. The lowest state is given, and that search can miss a lower one. The values in HSE06-D3(BJ), rev-vdW-DF2 and RPBE are such single points on r²SCAN+rVV10's structures, and not those methods' own minima or saddles. RPBE has no dispersion term, so can put a state that dispersion binds, as it does a large adsorbed molecule, far too high. Short launches in RPBE start each run, seed its spins, and print the charges of r²SCAN+rVV10's orbitals, which they then hold still. Their energies and forces, of which VASP can warn, aren't used. HSE06's exact exchange is on VASP's coarser grid (PRECFOCK = Fast), which by an estimate puts about 1% of such cases off by 0.02 to 0.05 eV, or over 10% of a small value.", "search": "Paths were searched with the potential PET-MAD (PET-MAD-S 1.6, learned from r²SCAN without spin), with D3(BJ) added. From 3 choices of reacting atoms it relaxed 108 poses with the bonds half made, tried to climb from 17 of them to saddles, and drove the bonds from 10 other starts, and found 6 paths, repeats included. The choices were of these sorts: end on; side on. 4 of the lowest paths were then tried in DFT. Each saddle has a negative curvature in DFT, and was followed down on both sides. A lower path, or another reaction altogether, may exist. Any barrier between the gas and the path's start wasn't searched for in DFT. Beside those counts, a second search from 40 new starts, with another learned potential, offered DFT two further paths. Paths that begin after some other reaction were refused. ", "zero_point_terms": "They are harmonic, from the vibrations of 16 atoms at and around the reacting bonds, with all the others held. DFT's are from central differences of 0.03 Å, which soften the turning of an X–H, so that a free H₂'s or HF's reads up to about 200i cm⁻¹. "}, "known_errors": ["Where 17 saddles from the same search were set against experiments, mostly for small molecules on silicon and metals, r²SCAN+rVV10's energy from the gas was off by 0.38 eV on average (70% of their mean size), and too low in 16. Against seven measured activation energies of eliminations from silanes, halodisilanes and germanes in the gas, r²SCAN+rVV10 with zero-point terms was off by 0.18 eV on average (8%), and missed our mark on the changes between like reactions (0.28 eV off, or about 100% of their mean size). On those molecules ωB97M-V (7%) and CCSD(T) (5%) met our marks. The highest step of one atom's removal didn't predict the measured activation energies of eight whole etches of Si and SiO₂, and missed our mark. Three of those, all by halogens or their atoms, had a stage for which no path to a stable product was found, and the other five were off by 0.8 eV on average (about 80%). These checks, and any counts of repeated searches, are from calculations in our DFT code, another code. The quickest 26 of 28 steps that were searched afresh in both codes had the same sort of outcome, though in one a search found only a part of the path. Their r²SCAN+rVV10 barriers and other energies differed by a mean 0.018 eV (under 2%), and by at most 0.05 eV but for two reaction energies (0.13 and 0.28 eV), whose searches probably found different products. The other 2 weren't compared.", "In a random 44 steps with a whole barrier, a harder search from another seed moved that by a mean 0.04 eV (3%), and lowered no highest saddle by over 0.05 eV, but in two it found only a barrier 0.3 or 0.5 eV (5 or 48%) higher. Of eight with a partial or stray path, it lowered one by 1.05 eV (75% of those barriers' mean). Of 11 with no barrier, it gave a saddle in one. ", "Energies are electronic ones, extrapolated to no smearing, with no zero-point, thermal or entropy terms and no spin–orbit coupling. They hold for this slab and coverage, and the slab's size wasn't varied for this case.", "Only this bond was searched, so the etchant may react more easily at another. "], "reacting_bonds": {"mechanism_searched": "A search for the cleavage of just this bond found no path from the whole etchant and surface. So this one asked only for one Cl–Cl bond's parting beside it, and the equation tells what followed.", "bonds_to_break": ["Cl85–Cl86"], "other_pairs_that_may_bond_or_part": ["Si49–H73", "Si49–Cl85", "Si50–Cl86", "H73–Cl85"]}, "outcome": "One saddle was found on the path. At the path's end H73–Cl85 is a whole molecule, which only leans on Si49, 2.6 Å away. ", "values": [{"quantity": "barrier", "definition": "The energy of the saddle less that of the path's start.", "eV": {"r²SCAN+rVV10": 0.27, "HSE06-D3(BJ)": 0.47, "rev-vdW-DF2": 0.23, "RPBE": 0.66}, "agreement": "The slab's 3 methods with dispersion span 0.24 eV, or 89% of r²SCAN+rVV10's value.", "zero_point_term_to_add_eV": {"r²SCAN+rVV10": -0.03}}, {"quantity": "saddle's energy from the gas", "definition": "The energy of the saddle less that of the reactants apart. It's negative where the saddle lies below the gas's level.", "eV": {"r²SCAN+rVV10": 0.08, "HSE06-D3(BJ)": 0.28, "rev-vdW-DF2": 0.0, "RPBE": 0.67}, "agreement": "The slab's 3 methods with dispersion span 0.28 eV. RPBE, without dispersion, has the same sign as r²SCAN+rVV10.", "zero_point_term_to_add_eV": {"r²SCAN+rVV10": -0.03}}, {"quantity": "reverse barrier", "definition": "The energy of the saddle less that of the path's end.", "eV": {"r²SCAN+rVV10": 0.55, "HSE06-D3(BJ)": 0.7, "rev-vdW-DF2": 0.5, "RPBE": 0.6}, "agreement": "The slab's 3 methods with dispersion span 0.20 eV, or 36% of r²SCAN+rVV10's value.", "zero_point_term_to_add_eV": {"r²SCAN+rVV10": -0.04}}, {"quantity": "adsorption energy", "definition": "The energy of the path's start less that of the reactants apart. It's negative where the gas binds, before it reacts. Only places near the reacting sites were searched.", "eV": {"r²SCAN+rVV10": -0.19, "HSE06-D3(BJ)": -0.19, "rev-vdW-DF2": -0.23, "RPBE": 0.02}, "agreement": "The slab's 3 methods with dispersion agree on the sign, and span 0.04 eV, or 21% of r²SCAN+rVV10's value.", "zero_point_term_to_add_eV": {"r²SCAN+rVV10": 0.0}}, {"quantity": "reaction energy", "definition": "The energy of the path's end less that of the reactants apart. It's negative where the step releases energy. The product is the minimum in which this path ends, and may not be the lowest.", "eV": {"r²SCAN+rVV10": -0.46, "HSE06-D3(BJ)": -0.42, "rev-vdW-DF2": -0.5, "RPBE": 0.07}, "agreement": "The slab's 3 methods with dispersion agree on the sign, and span 0.08 eV, or 17% of r²SCAN+rVV10's value. RPBE, without dispersion, has the opposite sign to r²SCAN+rVV10.", "zero_point_term_to_add_eV": {"r²SCAN+rVV10": 0.01}}], "rate_constants": {"about": "log₁₀ of rates in s⁻¹ over one saddle at one site, by harmonic transition-state theory. Each takes its method's energies, and r²SCAN+rVV10's quantum vibrations of the atoms that the zero-point terms cover, with those under 50 cm⁻¹ raised to that. The spread is that of the methods with dispersion. It isn't the whole error, since tunnelling, other paths, anharmonic motion and the other atoms' entropy are left out. None is given where a barrier is too low for the theory, or from a molecule that the method binds by under 3kT. They haven't been checked against measurements, and aren't rates of growth or etching.", "tables": [{"of": "From the gas over the saddle. It's for a free site and an ideal gas at 1 Torr, and holds while adsorbed molecules mostly desorb again. None is given where they would mostly fill the site.", "rates": [{"celsius": 25, "log10_per_second": {"r²SCAN+rVV10": 1.3, "HSE06-D3(BJ)": -2.0, "rev-vdW-DF2": 2.7, "RPBE": -8.6}, "spread_in_decades": 4.7}, {"celsius": 250, "log10_per_second": {"r²SCAN+rVV10": 2.1, "HSE06-D3(BJ)": 0.2, "rev-vdW-DF2": 2.9, "RPBE": -3.5}, "spread_in_decades": 2.7}, {"celsius": 600, "log10_per_second": {"r²SCAN+rVV10": 2.7, "HSE06-D3(BJ)": 1.6, "rev-vdW-DF2": 3.2, "RPBE": -0.7}, "spread_in_decades": 1.6}]}, {"of": "From the path's start over the saddle. The molecule can desorb instead, so this doesn't rank gases by how readily they react.", "rates": [{"celsius": 25, "log10_per_second": {"r²SCAN+rVV10": 8.1, "HSE06-D3(BJ)": 4.9, "rev-vdW-DF2": 8.9, "RPBE": null}, "spread_in_decades": 4.0}, {"celsius": 250, "log10_per_second": {"r²SCAN+rVV10": 10.0, "HSE06-D3(BJ)": 8.2, "rev-vdW-DF2": 10.5, "RPBE": null}, "spread_in_decades": 2.3}, {"celsius": 600, "log10_per_second": {"r²SCAN+rVV10": null, "HSE06-D3(BJ)": null, "rev-vdW-DF2": 11.3, "RPBE": null}}]}, {"of": "Backwards from the path's end over the saddle.", "rates": [{"celsius": 25, "log10_per_second": {"r²SCAN+rVV10": 3.3, "HSE06-D3(BJ)": 0.6, "rev-vdW-DF2": 4.0, "RPBE": 2.4}, "spread_in_decades": 3.4}, {"celsius": 250, "log10_per_second": {"r²SCAN+rVV10": 6.9, "HSE06-D3(BJ)": 5.4, "rev-vdW-DF2": 7.3, "RPBE": 6.4}, "spread_in_decades": 1.9}, {"celsius": 600, "log10_per_second": {"r²SCAN+rVV10": 8.8, "HSE06-D3(BJ)": 7.9, "rev-vdW-DF2": 9.1, "RPBE": 8.5}, "spread_in_decades": 1.2}]}]}, "states": {"about": "All of these are r²SCAN+rVV10's, unless a key names another method. An atom's number is its place in the cell, and a bonded neighbour is any atom within about 1.3 times the sum of the covalent radii, which at a saddle can be a mere contact. Energies count from the surface before the step, with any arriving gas far away. An imaginary wavenumber is from DFT's curvature along a direction that the optimiser's model gave, so its size is roughly a lower limit. Stiff vibrations are the harmonic ones above 1300 cm⁻¹, of the atoms around the reacting bonds alone. A slab's gap and edges are those of the whole thin slab at its k-points, surface states and underside included, so they aren't the material's own. Those points omit Γ, so they can overstate even the slab's gap, and serve only to compare states. Where a molecule has no bound empty level, its LUMO is a state of its box. The dipole is the whole cell's, and is positive where its positive end is on top. Bader's charges are left out where their basins were doubtful, and on a slab with covalent bonds between like atoms, where their signs can mislead. Hirshfeld's are on another scale, and are usually several times smaller. ", "in_order": [{"state": "the surface before the step", "is": "a minimum", "lengths_Å": {"Si49–H73": 1.49}, "stiff_vibrations_per_cm": [2141, 2145, 2146, 2146, 2149, 2156], "bonded_neighbours_Å": {"Si49": "H73 1.49, Si56 2.34, Si58 2.34, Si46 2.35", "Si50": "H74 1.49, Si57 2.34, Si55 2.34, Si45 2.35", "H73": "Si49 1.49"}, "hirshfeld_charges_e": {"Si49": 0.07, "Si50": 0.07, "H73": -0.07}, "gap_eV": {"r²SCAN+rVV10": 2.07, "HSE06-D3(BJ)": 2.51}, "band_edges_from_the_vacuum_eV": {"r²SCAN+rVV10": {"highest_filled": -5.31, "lowest_empty": -3.23}, "HSE06-D3(BJ)": {"highest_filled": -5.54, "lowest_empty": -3.03}}, "dipole_e_Å": 0.0}, {"state": "the arriving gas", "is": "a molecule of Cl₂", "lengths_Å": {"Cl85–Cl86": 1.99}, "bonded_neighbours_Å": {"Cl85": "Cl86 1.99", "Cl86": "Cl85 1.99"}, "hirshfeld_charges_e": {"Cl85": 0.0, "Cl86": 0.0}, "homo_lumo_gap_eV": {"r²SCAN+rVV10": 3.5, "HSE06-D3(BJ)": 4.8}}, {"state": "the path's start", "is": "a minimum", "energy_eV": -0.19, "lengths_Å": {"Cl85–Cl86": 2.03, "Si49–H73": 1.51, "Si49–Cl85": 3.58, "Si50–Cl86": 6.06, "H73–Cl85": 2.13}, "stiff_vibrations_per_cm": [2022, 2146, 2152, 2153, 2154, 2158], "bonded_neighbours_Å": {"Si49": "H73 1.51, Si56 2.34, Si46 2.34, Si58 2.34", "Si50": "H74 1.49, Si57 2.35, Si55 2.35, Si45 2.35", "H73": "Si49 1.51", "Cl85": "Cl86 2.03", "Cl86": "Cl85 2.03"}, "hirshfeld_charges_e": {"Si49": 0.07, "Si50": 0.07, "H73": -0.08, "Cl85": 0.02, "Cl86": -0.04}, "gap_eV": {"r²SCAN+rVV10": 1.49, "HSE06-D3(BJ)": 2.16}, "dipole_e_Å": -0.2}, {"state": "the saddle", "is": "a saddle", "energy_eV": 0.08, "lengths_Å": {"Cl85–Cl86": 2.51, "Si49–H73": 1.84, "Si49–Cl85": 2.7, "Si50–Cl86": 3.24, "H73–Cl85": 1.42}, "stiff_vibrations_per_cm": [1772, 2163, 2163, 2187, 2219, 2219], "bonded_neighbours_Å": {"Si49": "H73 1.84, Si58 2.33, Si56 2.33, Si46 2.34, Cl85 2.70", "Si50": "H74 1.49, Si57 2.34, Si55 2.34, Si45 2.39", "H73": "Cl85 1.42, Si49 1.84", "Cl85": "H73 1.42, Cl86 2.51, Si49 2.70", "Cl86": "Cl85 2.51"}, "hirshfeld_charges_e": {"Si49": 0.1, "Si50": 0.07, "H73": 0.03, "Cl85": 0.07, "Cl86": -0.3}, "gap_eV": {"r²SCAN+rVV10": 1.55, "HSE06-D3(BJ)": 1.98}, "dipole_e_Å": -0.66}, {"state": "the path's end", "is": "a minimum", "energy_eV": -0.46, "lengths_Å": {"Cl85–Cl86": 3.51, "Si49–H73": 2.86, "Si49–Cl85": 2.56, "Si50–Cl86": 2.27, "H73–Cl85": 1.29}, "stiff_vibrations_per_cm": [2139, 2141, 2142, 2144, 2156, 2865], "bonded_neighbours_Å": {"Si49": "Si46 2.32, Si56 2.33, Si58 2.33, Cl85 2.56", "Si50": "H74 1.49, Cl86 2.27, Si57 2.35, Si55 2.35, Si45 2.68", "H73": "Cl85 1.29", "Cl85": "H73 1.29, Si49 2.56", "Cl86": "Si50 2.27"}, "hirshfeld_charges_e": {"Si49": 0.11, "Si50": 0.09, "H73": 0.15, "Cl85": 0.15, "Cl86": -0.26}, "gap_eV": {"r²SCAN+rVV10": 1.27, "HSE06-D3(BJ)": 1.7}, "dipole_e_Å": -0.09}]}, "structures": {"about": "Positions in Å of the reacting groups and the atoms that hold them, with the vacuum along +z. The minima and saddles are r²SCAN+rVV10's. The slab is periodic in its plane, so two bonded atoms may be printed a cell apart.", "the path's start": "Si45 5.77 -2.71 12.97; Si46 5.77 2.71 12.94; Si49 5.77 4.10 14.83; Si50 5.77 -1.34 14.88; Si55 3.84 0.00 14.87; Si56 3.84 5.43 14.87; Si57 7.69 0.00 14.87; Si58 7.69 5.43 14.87; H73 5.76 3.18 16.02; H74 5.77 -2.22 16.09; Cl85 5.78 2.59 18.07; Cl86 5.80 1.94 19.98", "the saddle": "Si45 5.77 -2.64 13.02; Si46 5.77 2.66 12.95; Si49 5.77 4.23 14.69; Si50 5.77 -1.29 15.00; Si55 3.80 -0.01 14.91; Si56 3.80 5.47 14.85; Si57 7.73 -0.01 14.91; Si58 7.73 5.47 14.85; H73 5.76 3.93 16.51; H74 5.77 -2.27 16.11; Cl85 5.77 2.55 16.80; Cl86 5.76 0.27 17.85", "the path's end": "Si45 5.77 -2.49 13.14; Si46 5.77 2.63 12.92; Si49 5.77 4.25 14.58; Si50 5.77 -1.16 15.46; Si55 3.80 0.00 14.93; Si56 3.81 5.48 14.82; Si57 7.73 0.00 14.93; Si58 7.73 5.48 14.82; H73 5.80 4.17 17.44; H74 5.77 -2.56 15.96; Cl85 5.77 3.03 16.83; Cl86 5.77 -0.39 17.59"}, "run_times": ["search for the step's paths with the learned potential PET-MAD and D3(BJ), 2 runs (86 atoms): 1,222 to 3,961 s each on 16 vCPUs (AMD EPYC).", "starts for a second search with the learned potential PET-MAD and D3(BJ), 2 runs (86 atoms): 307 to 333 s each on 8 vCPUs (AMD EPYC).", "searches for saddles and their ends with a learned potential, and not DFT, 2 runs (86 atoms): 74 to 153 s each on one shared H100.", "search for the lowest product with the learned potential PET-MAD and D3(BJ) (86 atoms): 311 s on 16 vCPUs (AMD EPYC).", "single points on a second search's paths with the learned potential PET-MAD and D3(BJ) (86 atoms): 26 s on 4 vCPUs (Intel Xeon).", "single points of a molecule or a capped cluster in HSE06-D3(BJ), ωB97M-V, r²SCAN+rVV10, in a triple-zeta basis, in PySCF, 5 runs (2 to 22 atoms): 11 to 209 s each on 8 vCPUs (AMD EPYC, Intel Xeon).", "CCSD(T) of a molecule or a capped cluster in a triple-zeta basis, with MP2 in a quadruple-zeta one, in PySCF, 2 runs (2 to 20 atoms): 8 to 280 s each on 8 vCPUs (Intel Xeon).", "CCSD(T) of a molecule or a capped cluster in a triple-zeta basis, with MP2 in a quadruple-zeta one, in PySCF, 3 runs (22 atoms): 743 to 819 s each on 16 vCPUs (AMD EPYC, Intel Xeon).", "search for open lines to the bond with the learned potential PET-MAD and D3(BJ) (86 atoms): 618 s on 16 vCPUs (AMD EPYC).", "search for an intact product with the learned potential PET-MAD and D3(BJ) (86 atoms): 368 s on 16 vCPUs (Intel Xeon)."]}